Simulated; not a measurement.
{"formula": "Al4SbAs3", "space_group": "P-43m", "property": "orbital make-up of the electronic states", "method": {"name": "r²SCAN+rVV10, with Löwdin's projections of the states", "program": "our DFT code", "known_error": "In our tests on 61 crystals, our DFT code and VASP agreed within 0.05 eV on a centre and 1 point on a share nine times in ten, but another choice of orbitals often changes a share by 10 to 60% of itself, and typically moves a centre by 0.1 eV, or by 0.3 for an early metal's d and 0.7 for a metal's p."}, "notes": ["Our DFT code projects the states on free atoms' orbitals, made orthogonal by Löwdin's method, and our own script averages over energy, so counts and shares are approximate.", "A shell's centre is the mean energy of the middle 80% of its filled states, over all its element's atoms, and its marks are the means around their 10% and 90% points. Its count includes its share of the bonds, so a formally empty shell has one too.", "Energies are from the valence-band top, and states are counted down to −17 eV. A shell may have gaps between its marks, so its centre is a mean and needn't be a level. Weight in a distant band can pull a mark far out, and the centre too.", "The shares of the highest filled and the lowest empty state are means over any states that are degenerate with them. Those within 0.3 eV can differ, since a flatter band nearby can outweigh that state.", "The rest of the states lies in shells that aren't named, such as most elements' outer s, or in no orbital, as between the atoms.", "These states are calculated without spin–orbit coupling, which would split Sb 5p.", "The remaining notes are on the crystal's structure and ground state.", "Without spin–orbit coupling, a narrow gap in r²SCAN+rVV10 of a compound of Sb, Te, Hg or Tl can be too wide as well as too narrow.", "With spin–orbit coupling a gap in r²SCAN+rVV10 is usually too narrow, so it needn't be nearer the real one than the gap without."], "values": {"filled_shells": {"Al 3p": {"electrons_per_atom": 1.8, "centre_eV": null, "lower_mark_eV": null, "upper_mark_eV": -1.1}, "Sb 5s": {"electrons_per_atom": 1.4, "centre_eV": -9.18, "lower_mark_eV": -9.7, "upper_mark_eV": -5.5}, "Sb 5p": {"electrons_per_atom": 3.7, "centre_eV": -2.21, "lower_mark_eV": -5.2, "upper_mark_eV": -0.6}, "As 4s": {"electrons_per_atom": 1.4, "centre_eV": -10.91, "lower_mark_eV": -11.6, "upper_mark_eV": -7.6}, "As 4p": {"electrons_per_atom": 3.9, "centre_eV": -2.76, "lower_mark_eV": -5.3, "upper_mark_eV": -0.9}}, "shares_within_0.3_eV_of_the_valence_band_top_percent": {"As 4p": 55, "Sb 5p": 29, "Al 3p": 13, "the rest": 2}, "shares_within_0.3_eV_of_the_conduction_band_bottom_percent": {"Al 3p": 56, "As 4s": 16, "Sb 5s": 7, "As 4p": 4, "the rest": 17}, "shares_of_the_highest_filled_state_percent": {"As 4p": 59, "Sb 5p": 29, "Al 3p": 9, "the rest": 3}, "shares_of_the_lowest_empty_state_percent": {"Al 3p": 55, "As 4s": 20, "Sb 5s": 6, "the rest": 19}}, "structure": {"cell": {"a": 5.79}, "sites": [["Al", "4e", 0.2591, 0.2591, 0.2591], ["Sb", "1a", 0, 0, 0], ["As", "3c", 0, 0.5, 0.5]], "relaxed_in": "r²SCAN+rVV10", "starting_structure": "an ordered model of a disordered alloy, made by putting other elements into a structure from the Materials Project or the Crystallography Open Database and relaxing it with the learned potential PET-OMat"}, "ground_state": {"method": "r²SCAN+rVV10", "program": "our DFT code", "energy_above_hull_meV_per_atom": 30, "magnetic_order": "none"}, "notes_on_the_results": {"notes": ["Part of Al 3p lies far down, among the s bands, which pull its lower mark down to −10.9 eV, and can pull its centre too, which comes out at −4.18 eV, so neither is given as a value."]}, "run_times": {"this_property": ["Our DFT code, r²SCAN+rVV10 single point with density of states (8 atoms, 5×5×5 k-mesh, 10×10×10 k-mesh for the density of states): 9 s on 16 vCPUs (AMD EPYC)."]}}